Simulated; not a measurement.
{"formula": "Ba2CaTe3", "space_group": "P-3m1", "property": "spin–orbit splittings at the band edges", "method": {"name": "r²SCAN with spin–orbit coupling", "program": "dft", "known_error": "In our tests on 11 semiconductors with no atom heavier than tellurium, r²SCAN's split-off energies were typically 5% under the measured ones (in Carrier and Wei, arXiv:cond-mat/0403409), while its gaps are usually too narrow, and its spin splittings have had only one test against measurement (Sakano et al., arXiv:1205.3005)."}, "notes": ["The bands, and so the gap, were made self-consistent with spin–orbit coupling, with no atom moved.", "The crystal has an inversion, which with time reversal keeps every level twofold, so no band's spins are split.", "The remaining notes are on the crystal's structure and ground state.", "The gap in r²SCAN+rVV10 is typically 20 to 30% too narrow, by our tests.", "With spin–orbit coupling a gap in r²SCAN+rVV10 is usually too narrow, so it needn't be nearer the real one than the gap without."], "values": {"r²SCAN_gap_without_the_coupling_eV": 1.84, "r²SCAN_gap_with_the_coupling_eV": 1.6, "valence_top_at": "Γ", "conduction_bottom_at": "M", "valence_spin_splitting_meV": 0, "valence_spin_splitting_coefficient_α_eV_Å": 0, "conduction_spin_splitting_meV": 0, "conduction_spin_splitting_coefficient_α_eV_Å": 0}, "structure": {"cell": {"a": 4.797, "c": 11.804}, "sites": [["Ba", "2d", "1/3", "2/3", 0.3227], ["Ca", "1a", 0, 0, 0], ["Te", "1b", 0, 0, 0.5], ["Te", "2d", "1/3", "2/3", 0.8551]], "relaxed_in": "r²SCAN+rVV10", "starting_structure": "a calculated one from the Open Quantum Materials Database"}, "ground_state": {"method": "r²SCAN+rVV10", "program": "dft", "energy_above_hull_meV_per_atom": 24, "magnetic_order": "none"}, "notes_on_the_results": {"notes": ["Without the coupling, the valence edge at Γ has three levels within 75 meV. With it, the second pair of levels there lies 54 meV lower than the first, and the third 867 meV lower. The closest fit to one threefold level has a split-off energy of 838 meV. That doesn't count as a value, since without the coupling another level lies 829 meV lower, and the coupling here may be strong enough to mingle the two.", "Without the coupling, the conduction edge isn't a threefold level that lies clear of the other bands, so it gets no split-off energy."]}, "run_times": {"this_property": ["r²SCAN single point, 2 runs (6 atoms): 6 s (50 k-points) and 13 s (243 k-points) on 4 vCPUs (AMD EPYC).", "r²SCAN single point with band energies, 2 runs (6 atoms, 50 k-points): 10 s (bands at 20 k-points) and 15 s (bands at 52 k-points) on 4 vCPUs (AMD EPYC).", "r²SCAN+SOC single point with band energies (6 atoms, 50 k-points, with a search for the band edges over many further k-points): 12 s on 16 vCPUs (Intel Xeon).", "Together these used 6.1 vCPU-minutes."]}}